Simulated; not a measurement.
{"formula": "Li6O(PO4)Cl", "space_group": "F-43m", "property": "Bader charges", "method": {"name": "r²SCAN, with Bader's analysis of the density", "program": "our DFT code", "known_error": "In our tests on over 100 crystals, our DFT code's and VASP's mean charges of an element differed by 0.01 e in the median, and by about 0.3 e at most, in perchlorates, where our DFT code's match a calculation with all the electrons."}, "notes": ["Sites are numbered by element in the order of the structure's list, and are given only where an element's atoms differ by 0.05 e or more.", "A Bader charge is not an oxidation state: in a salt it's usually smaller, and in an alloy it also counts how the atoms share the space.", "Our own script averages the atoms' charges, and gives any maximum of the density on a bond between two like atoms of a non-metal or metalloid to those atoms.", "The remaining notes are on the crystal's structure and ground state.", "The gap in r²SCAN is typically 20 to 30% too narrow, by our tests."], "structure": {"cell": {"a": 8.207}, "sites": [["Li", "24f", 0.2334, 0, 0], ["P", "4c", 0.25, 0.25, 0.25], ["O", "4a", 0, 0, 0], ["O", "16e", 0.3586, 0.3586, 0.3586], ["Cl", "4d", 0.75, 0.75, 0.75]], "relaxed_in": "r²SCAN", "starting_structure": "a calculated one from the Materials Project"}, "values": {"mean_charges_e": {"Li": 0.9, "P": 3.86, "O": -1.67, "Cl": -0.91}, "charges_of_unlike_sites_e": {"O1": -1.72, "O2": -1.65}, "mean_basin_volumes_Å3": {"Li": 3.2, "P": 2.7, "O": 16.9, "Cl": 31.9}}, "ground_state": {"method": "r²SCAN", "program": "our DFT code", "energy_above_hull_meV_per_atom": 5, "magnetic_order": "none"}, "run_times": {"this_property": ["Our DFT code, r²SCAN single point with Bader charges (13 atoms, 7×7×7 k-mesh): 9 s on 4 vCPUs (AMD EPYC)."]}}